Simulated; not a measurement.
{"formula": "Zr4NiSi", "space_group": "P4/mcc", "property": "altermagnetism and spin splitting", "method": {"name": "r²SCAN", "program": "dft", "known_error": "Its classing of a given order agreed with a second analysis for all 137 antiferromagnets in our tests, so it is as sure as the calculated order and structure."}, "notes": ["In the calculated order, spins are opposed in all of the Zr–Zr pairs at 2.98 Å and in none at 3.12 Å. The real crystal's pattern can be another."], "caution": "The crystal's structure or ground state is in some doubt; see the notes after the results.", "structure": {"cell": {"a": 6.571, "c": 5.274}, "sites": [["Zr", "8m", 0.1565, 0.3363, 0], ["Ni", "2a", 0, 0, 0.25], ["Si", "2c", 0.5, 0.5, 0.25]], "relaxed_in": "r²SCAN", "starting_structure": "a calculated one from the Alexandria database"}, "values": {"is_altermagnet": false, "largest_spin_moment_within_a_sphere_μB": 0.11}, "ground_state": {"method": "r²SCAN", "program": "dft", "energy_above_hull_meV_per_atom": 40, "magnetic_order": "antiferromagnetic", "kind_of_order_is_decided_in_this_method": false}, "notes_on_the_results": {"notes": ["It isn't an altermagnet, since a translation takes one spin's atoms to the other's, which makes the two spins' bands the same at every k-point. None of the orders that were searched is one.", "The remaining notes are on the crystal's structure and ground state.", "The magnetic order is undecided, since the lowest states are too close to rank with confidence. Only some starts reach its moments, and DFT often gives such a metal moments that the real one lacks, so this one's may not be real."]}}